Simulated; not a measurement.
{"formula": "FeCl2·2H2O", "space_group": "C2/m", "property": "electronic permittivity and Born charges", "method": {"name": "HSE06 perturbation theory, with the ions held, on the structure from r²SCAN+U+rVV10 (U = 2.5 eV on Fe), in its magnetic order", "program": "dft", "known_error": "In our tests of HSE06 on 15 magnetic insulators, beside four in which it gave no value or didn't finish, the electronic permittivity was typically 6% from the measured one, and no crystal's mean error was much over 10%, except in two compounds of Eu, whose values were 20 and 51% too high, but no tested crystal was molecular or hydrogen-bonded or was made of layers or chains."}, "notes": ["The indices and the reflectance, at normal incidence, hold well below the gap and above the vibrations, and the polarisability is by Clausius and Mossotti's relation. A single permittivity is a mean over directions, and the single index and the reflectance follow from the mean electronic permittivity. The principal indices are listed lowest first, and the birefringence is their spread.", "Tensors have x along a and y in the plane of a and b, and a Born tensor is that of the atom at its site's listed position, with a row for each direction of the field.", "The structure's stability wasn't tested in HSE06.", "The remaining notes are on the crystal's structure and ground state.", "In our tests on oxides, the gap in r²SCAN with a U missed measured ones by 0.5 eV on average, and was about as often too wide as too narrow.", "r²SCAN+U+rVV10 can choose the wrong magnetic order, or give one to a crystal that really has none."], "values": {"electronic_permittivity": 2.8, "refractive_index": 1.67, "principal_refractive_indices": [1.633, 1.646, 1.738], "birefringence": 0.106, "reflectance_below_the_gap": 0.063, "electronic_polarisability_Å3_per_formula_unit": 9.75, "electronic_permittivity_tensor": [[2.81, 0, 0.15], [0, 2.67, 0], [0.15, 0, 2.92]], "born_charges_e": [{"site": "Fe", "mean": 2.21, "tensor": [[1.98, 0, -0.05], [0, 2.26, 0], [0.01, 0, 2.4]]}, {"site": "O", "mean": -1.23, "tensor": [[-1.08, 0, -0.25], [0, -1.53, 0], [-0.22, 0, -1.07]]}, {"site": "H", "mean": 0.63, "tensor": [[0.65, 0.34, 0.23], [0.33, 0.64, 0.32], [0.2, 0.26, 0.58]]}, {"site": "Cl", "mean": -1.13, "tensor": [[-1.2, 0, -0.18], [0, -0.88, 0], [-0.18, 0, -1.3]]}]}, "measured": ["Measured: refractive index 1.703 (at 589 nm, greatest principal value).", "Measured: refractive index 1.605 (at 589 nm, least principal value, optical data)."], "structure": {"cell": {"a": 7.184, "b": 8.418, "c": 3.634, "beta": 97.61}, "sites": [["Fe", "2a", 0, 0, 0], ["O", "4g", 0, 0.2437, 0], ["H", "8j", 0.0841, 0.3121, 0.1629], ["Cl", "4i", 0.2442, 0, 0.5521]], "relaxed_in": "r²SCAN+U+rVV10 (U = 2.5 eV on Fe)", "starting_structure": "a measured one from the Crystallography Open Database"}, "ground_state": {"method": "r²SCAN+U+rVV10", "program": "dft", "energy_above_hull_meV_per_atom": 0, "magnetic_order": "antiferromagnetic"}, "run_times": {"this_property": ["HSE06 single point (18 atoms, 12 k-points, spin-polarised): 83 s on 16 vCPUs (AMD EPYC).", "HSE06 DFPT permittivity and Born charges with their ground state (18 atoms, 12 k-points, further k-points of its own for the field's response, spin-polarised): 1.8 min on 16 vCPUs (AMD EPYC).", "Together these used 51 vCPU-minutes."]}}